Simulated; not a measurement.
{"title": "Co-reactant's ligand exchange, on amorphous SiO₂ with 4.1 OH per nm²: first SiH₂Me₂ binds at O–H and loses H as H₂; and in this step H₂O replaces the grafted group's H with OH, releasing H₂", "sort": "co-reactant's ligand exchange", "process": "Steps of this sort occur in a co-reactant's half-cycle of atomic layer deposition. These molecules and this surface are one of many combinations that were calculated for comparison, and need not be a working process.", "equation": "O–SiHMe₂* + H₂O → O–SiMe₂(OH)* + H₂", "notation": "A star marks what is bound to the surface. The atoms before a grafted atom count the surface's hydrogens that its ligands have taken, and it may be bonded to more. Me is methyl.", "surface": "amorphous SiO₂ with 4.1 OH per nm², carrying the product of O–H* + SiH₂Me₂ → O–SiHMe₂* + H₂. Its Si atom is bonded to one O of the face's own", "molecules": ["SiH₂Me₂, dimethylsilane", "H₂O, water", "H₂, hydrogen"], "series": [{"series": "on several surfaces: first SiH₂Me₂ binds at X–H and loses H as H₂; and in this step H₂O replaces the grafted group's H with OH, releasing H₂", "what_changes": "the surface", "here": "amorphous SiO₂ with 4.1 OH per nm²"}, {"series": "on amorphous SiO₂ with 4.1 OH per nm²: first SiMe₂L₂ binds at O–H and loses L as HL; and in this step H₂O replaces the grafted group's L with OH, releasing HL", "what_changes": "the ligand L", "here": "H"}, {"series": "on amorphous SiO₂ with 4.1 OH per nm²: first a precursor of Si binds at O–H and loses H as H₂; and in this step H₂O replaces the grafted group's H with OH, releasing H₂", "what_changes": "the rest of the precursor", "here": "SiH₂Me₂"}], "method": {"slab": "The slab was cut from a glass that the learned potential PET-MAD-S 1.6 quenched from the melt, and that r²SCAN+rVV10 relaxed to zero stress. Its lower part is held, and the cut bonds there are capped with H or OH. That potential chose which silanols to condense, and annealed the top, and r²SCAN+rVV10 then chose among several forms. This is one patch of 1.5 nm² of one glass, whose sites differ from each other and from other patches'. It has strained small rings, and hollows about 5 Å deep. For this record DFT relaxed all but the 34 held atoms of the slab's 110 (Si₃₀C₂H₁₈O₆₀), in a periodic cell of 12.05 by 12.04 Å at 91° (1.45 nm²) that is 25 Å high.", "dft": "Plane-wave PAW DFT in our DFT code, with a cutoff of 540 eV (around which the plane waves fade out), the Γ point alone, Gaussian smearing of 0.01 eV and a dipole correction. Each gas is one molecule in a box, at the same cutoff. Structures were converged on r²SCAN+rVV10's own forces, to 0.03 eV/Å unless a doubt says otherwise, by our optimiser, in which a learned potential only chooses the next point. Each energy is then a single point with a search for lower electronic states, magnetic ones included. The values in HSE06-D3(BJ), rev-vdW-DF2, RPBE and ωB97M-V are such single points on r²SCAN+rVV10's structures, and not those methods' own minima or saddles. RPBE has no dispersion term, so can put a state that dispersion binds, as it does a large adsorbed molecule, far too high.", "search": "Paths were searched with the potential PET-MAD (PET-MAD-S 1.6, learned from r²SCAN without spin), with D3(BJ) added. From 2 choices of reacting atoms it relaxed 204 poses with the bonds half made, tried to climb from 32 of them to saddles, and drove the bonds from 20 other starts, and found 52 paths, repeats included. The choices were of these sorts: at the grafted Si, with the molecule's hydrogen going straight to the H; at the grafted Si, with the molecule's proton passed on by an OH bonded to one Si. A second learned potential made 158 further searches for saddles and relaxed 200 poses of the adsorbed gas. 4 of the lowest paths were then tried in DFT. The record gives one that runs downhill from the gas if there is one, and otherwise the lowest, preferring those without side reactions. Each saddle has a negative curvature in DFT, and was followed down on both sides. A lower path, or another reaction altogether, may exist. Any barrier between the gas and the path's start wasn't searched for in DFT.", "clusters": "A value “on a cluster” is the slab's in ωB97M-V, plus the named method's less ωB97M-V's on C2H14O3Si2, which is cut from each structure around the reacting atoms, with H on its 4 cut bonds. A gas is its own cluster. Those runs are our DFT code's, all-electron and scalar-relativistic, with the functionals in x2c-TZVPPall with added diffuse functions, and with no counterpoise correction. CCSD(T) is on restricted Hartree–Fock orbitals, with a frozen core and frozen natural orbitals, in x2c-TZVPPall, and MP2 adds the step to x2c-QZVPPall with diffuse functions, without extrapolating. Whatever the cluster leaves out, such as most of a molecule's binding by dispersion, stays the hybrid's. As a test of the cut, the change from r²SCAN+rVV10 to ωB97M-V in the barrier differs by 0.01 eV between cluster and slab, or 1% of that value.", "zero_point_terms": "They are harmonic, from the vibrations of 17 atoms at and around the reacting bonds, with all the others held. Each is for r²SCAN+rVV10's own states, and needn't suit a method whose value is between others.", "warnings": "The optimiser's points go through the program's interface for dynamics, which can warn of a trajectory's energy whenever the search jumps to an unrelated structure. A real change of electronic state at a given structure shows against its single point, and is then listed as a doubt."}, "known_errors": ["This sort of step missed our check against measurements. Against 4 measured apparent activation energies, of silanes with silica's OH and of water with Al–CH₃, with zero-point terms added, r²SCAN+rVV10 was off by 0.27 eV on average (31% of their mean size), and too low in 2. On the same structures the error was 0.26 eV (30%) in HSE06-D3(BJ), 0.28 eV (33%) in rev-vdW-DF2, 0.48 eV (56%) in RPBE. Of 5 differences over 0.3 eV between those cases, r²SCAN+rVV10 had the right sign in 3, and was off by 0.45 eV (55%) on average. One reference was measured in supercritical CO₂, and one is our slope through two measured rates. No barrier of a metal precursor, or on a nitride, was checked. As a rough test of energies, one molecule's ligand exchanges in r²SCAN+rVV10 released this share of a whole cycle's measured heat, which includes the film's condensation: 72% for Al₂O₃.", "In 97 random steps of this kind, searched with one potential, a second search with twice the tries found a path more than 0.1 eV lower, or one with no barrier, in 16, where barriers averaged 0.9 eV. Three slower ones hadn't ended, and neither search can find a mechanism that wasn't among its routes.", "On our structures, mostly of non-metals, VASP's single points repeated 133 of r²SCAN+rVV10's barriers to 0.008 eV on average (1% of their mean size), and 159 reaction energies to 0.012 eV (1%). A finer k-mesh moved such values by under 0.01 eV on average (under 1%), and by 0.17 eV at most.", "Energies are electronic ones, extrapolated to no smearing, with no zero-point, thermal or entropy terms and no spin–orbit coupling. They hold for this slab and coverage, and the slab's size wasn't varied for this case."], "reacting_bonds": {"site_and_mechanism": "at the grafted Si, with the molecule's proton passed on by an OH bonded to one Si", "bonds_to_form": ["Si101–O111", "H112–O99", "H100–H102"], "bonds_to_break": ["O111–H112", "O99–H100", "Si101–H102"]}, "outcome": "One saddle was found on the path.", "values": [{"quantity": "barrier", "definition": "The energy of the saddle less that of the adsorbed complex. The path itself starts 0.08 eV above the latter, and no barrier between those two was calculated.", "eV": {"r²SCAN+rVV10": 1.21, "CCSD(T) on a cluster": 1.54, "HSE06-D3(BJ)": 1.37, "rev-vdW-DF2": 1.27, "RPBE": 1.79, "ωB97M-V": 1.49}, "agreement": "The slab's 4 methods with dispersion span 0.28 eV, or 23% of r²SCAN+rVV10's value.", "zero_point_term_to_add_eV": {"r²SCAN+rVV10": -0.09}}, {"quantity": "saddle's energy from the gas", "definition": "The energy of the saddle less that of the reactants apart. It's negative where the saddle lies below the gas's level.", "eV": {"r²SCAN+rVV10": 0.69, "CCSD(T) on a cluster": 1.06, "HSE06-D3(BJ)": 0.89, "rev-vdW-DF2": 0.79, "RPBE": 1.54, "ωB97M-V": 0.99}, "agreement": "The slab's 4 methods with dispersion agree on the sign, and span 0.30 eV, or 43% of r²SCAN+rVV10's value. RPBE, without dispersion, has the same sign as r²SCAN+rVV10.", "zero_point_term_to_add_eV": {"r²SCAN+rVV10": 0.01}}, {"quantity": "reverse barrier", "definition": "The energy of the saddle less that of the path's end.", "eV": {"r²SCAN+rVV10": 2.07, "CCSD(T) on a cluster": 2.37, "HSE06-D3(BJ)": 2.12, "rev-vdW-DF2": 2.08, "RPBE": 2.5, "ωB97M-V": 2.29}, "agreement": "The slab's 4 methods with dispersion span 0.22 eV, or 11% of r²SCAN+rVV10's value.", "zero_point_term_to_add_eV": {"r²SCAN+rVV10": 0.07}}, {"quantity": "adsorption energy", "definition": "The energy of the adsorbed complex less that of the reactants apart. It's negative where the gas binds, before it reacts. Only places near the reacting sites were searched.", "eV": {"r²SCAN+rVV10": -0.52, "CCSD(T) on a cluster": -0.48, "HSE06-D3(BJ)": -0.48, "rev-vdW-DF2": -0.47, "RPBE": -0.26, "ωB97M-V": -0.5}, "agreement": "The slab's 4 methods with dispersion agree on the sign, and span 0.05 eV, or 10% of r²SCAN+rVV10's value. RPBE, without dispersion, has the same sign as r²SCAN+rVV10.", "zero_point_term_to_add_eV": {"r²SCAN+rVV10": 0.1}}, {"quantity": "reaction energy", "definition": "The energy of the products apart less that of the reactants apart. It's negative where the step releases energy. The surface after was relaxed from this path's end, and may not be in its lowest form.", "eV": {"r²SCAN+rVV10": -1.35, "CCSD(T) on a cluster": -1.27, "HSE06-D3(BJ)": -1.17, "rev-vdW-DF2": -1.24, "RPBE": -0.99, "ωB97M-V": -1.26}, "agreement": "The slab's 4 methods with dispersion agree on the sign, and span 0.18 eV, or 13% of r²SCAN+rVV10's value. RPBE, without dispersion, has the same sign as r²SCAN+rVV10.", "zero_point_term_to_add_eV": {"r²SCAN+rVV10": -0.11}}, {"quantity": "reaction energy to the lowest product found", "definition": "The same equation's energy, to the lowest product of a separate search over sites and conformers, which a learned potential proposed and DFT relaxed. No path to that product was calculated. This case's series take this value. Its route or site, before it relaxed: at the grafted Si, with the molecule's hydrogen going straight to the H. In it Si101 is bonded to O92, O111, C107 and C103; O111 is bonded to H113 and Si101.", "eV": {"r²SCAN+rVV10": -1.4, "HSE06-D3(BJ)": -1.24, "rev-vdW-DF2": -1.31, "RPBE": -0.99, "ωB97M-V": -1.34}, "agreement": "The slab's 4 methods with dispersion agree on the sign, and span 0.16 eV, or 11% of r²SCAN+rVV10's value. RPBE, without dispersion, has the same sign as r²SCAN+rVV10."}, {"quantity": "reaction energy before anything leaves", "definition": "The energy of the path's end less that of the reactants apart.", "eV": {"r²SCAN+rVV10": -1.39, "CCSD(T) on a cluster": -1.31, "HSE06-D3(BJ)": -1.23, "rev-vdW-DF2": -1.28, "RPBE": -0.96, "ωB97M-V": -1.31}, "agreement": "The slab's 4 methods with dispersion agree on the sign, and span 0.16 eV, or 12% of r²SCAN+rVV10's value. RPBE, without dispersion, has the same sign as r²SCAN+rVV10.", "zero_point_term_to_add_eV": {"r²SCAN+rVV10": -0.06}}, {"quantity": "desorption energy of what leaves", "definition": "The energy of the products apart less that of the path's end. It includes the surface's relaxation afterwards, and no barrier to it was searched for.", "eV": {"r²SCAN+rVV10": 0.04, "CCSD(T) on a cluster": 0.05, "HSE06-D3(BJ)": 0.06, "rev-vdW-DF2": 0.04, "RPBE": -0.03, "ωB97M-V": 0.05}, "agreement": "The slab's 4 methods with dispersion agree on the sign, and span 0.02 eV.", "zero_point_term_to_add_eV": {"r²SCAN+rVV10": -0.05}}], "rate_constants": {"about": "log₁₀ of rates in s⁻¹ over one saddle at one site, by harmonic transition-state theory. Each takes its method's energies, and r²SCAN+rVV10's quantum vibrations of the atoms that the zero-point terms cover, with those under 50 cm⁻¹ raised to that. The spread is that of the methods with dispersion. It isn't the whole error, since tunnelling, other paths, anharmonic motion and the other atoms' entropy are left out. None is given where a barrier is too low for the theory, or from a molecule that the method binds by under 3kT. They haven't been checked against measurements, and aren't rates of growth or etching.", "tables": [{"of": "From the gas over the saddle. It's for a free site and an ideal gas at 1 Torr, and holds while adsorbed molecules mostly desorb again. None is given where they would mostly fill the site.", "rates": [{"celsius": 100, "log10_per_second": {"r²SCAN+rVV10": -8.0, "CCSD(T) on a cluster": -13.0, "HSE06-D3(BJ)": -10.7, "rev-vdW-DF2": -9.4, "RPBE": -19.5, "ωB97M-V": -12.1}, "spread_in_decades": 5.0}, {"celsius": 200, "log10_per_second": {"r²SCAN+rVV10": -6.2, "CCSD(T) on a cluster": -10.2, "HSE06-D3(BJ)": -8.4, "rev-vdW-DF2": -7.4, "RPBE": -15.3, "ωB97M-V": -9.4}, "spread_in_decades": 4.0}, {"celsius": 300, "log10_per_second": {"r²SCAN+rVV10": -5.1, "CCSD(T) on a cluster": -8.3, "HSE06-D3(BJ)": -6.8, "rev-vdW-DF2": -6.0, "RPBE": -12.5, "ωB97M-V": -7.7}, "spread_in_decades": 3.2}, {"celsius": 400, "log10_per_second": {"r²SCAN+rVV10": -4.2, "CCSD(T) on a cluster": -7.0, "HSE06-D3(BJ)": -5.7, "rev-vdW-DF2": -5.0, "RPBE": -10.6, "ωB97M-V": -6.5}, "spread_in_decades": 2.8}]}, {"of": "From the adsorbed complex over the saddle. The molecule can desorb instead, so this doesn't rank gases by how readily they react.", "rates": [{"celsius": 100, "log10_per_second": {"r²SCAN+rVV10": -4.1, "CCSD(T) on a cluster": -8.6, "HSE06-D3(BJ)": -6.3, "rev-vdW-DF2": -4.9, "RPBE": -12.0, "ωB97M-V": -7.9}, "spread_in_decades": 4.5}, {"celsius": 200, "log10_per_second": {"r²SCAN+rVV10": -1.1, "CCSD(T) on a cluster": -4.6, "HSE06-D3(BJ)": -2.8, "rev-vdW-DF2": -1.7, "RPBE": -7.3, "ωB97M-V": -4.1}, "spread_in_decades": 3.5}, {"celsius": 300, "log10_per_second": {"r²SCAN+rVV10": 0.8, "CCSD(T) on a cluster": -2.1, "HSE06-D3(BJ)": -0.6, "rev-vdW-DF2": 0.3, "RPBE": -4.3, "ωB97M-V": -1.6}, "spread_in_decades": 2.9}, {"celsius": 400, "log10_per_second": {"r²SCAN+rVV10": 2.2, "CCSD(T) on a cluster": -0.3, "HSE06-D3(BJ)": 1.0, "rev-vdW-DF2": 1.8, "RPBE": null, "ωB97M-V": 0.1}, "spread_in_decades": 2.5}]}]}, "states": {"about": "All of these are r²SCAN+rVV10's, unless a key names another method. An atom's number is its place in the cell, and a bonded neighbour is any atom within about 1.3 times the sum of the covalent radii, which at a saddle can be a mere contact. Energies count from the surface before the step, with any arriving gas far away. An imaginary wavenumber is from DFT's curvature along a direction that the optimiser's model gave, so its size is a lower limit. Stiff vibrations are the harmonic ones above 1300 cm⁻¹, of the atoms around the reacting bonds alone. A slab's gap and edges are those of the whole thin slab at its k-points, surface states and underside included, so they aren't the material's own. Where a molecule has no bound empty level, its LUMO is a state of its box. The dipole is the whole cell's, and is positive where its positive end is on top.", "in_order": [{"state": "the surface before the step", "is": "a minimum", "lengths_Å": {"H100–H102": 1.71, "O99–H100": 0.97, "Si101–H102": 1.51}, "bonded_neighbours_Å": {"O99": "H100 0.97, Si79 1.63", "H100": "O99 0.97", "Si101": "H102 1.51, O92 1.65, C103 1.85, C107 1.85", "H102": "Si101 1.51"}, "bader_charges_e": {"O99": -1.46, "H100": 0.62, "Si101": 3.02, "H102": -0.72}, "gap_eV": {"r²SCAN+rVV10": 6.05, "HSE06-D3(BJ)": 6.97}, "band_edges_from_the_vacuum_eV": {"r²SCAN+rVV10": {"highest_filled": -7.87, "lowest_empty": -1.82}, "HSE06-D3(BJ)": {"highest_filled": -8.57, "lowest_empty": -1.6}}, "dipole_e_Å": -0.43}, {"state": "the arriving gas", "is": "a molecule of H₂O", "lengths_Å": {"O111–H112": 0.96}, "stiff_vibrations_per_cm": [1642, 3811, 3913], "bonded_neighbours_Å": {"O111": "H112 0.96, H113 0.96", "H112": "O111 0.96"}, "bader_charges_e": {"O111": -1.13, "H112": 0.57}, "homo_lumo_gap_eV": {"r²SCAN+rVV10": 7.22, "HSE06-D3(BJ)": 7.97}}, {"state": "the adsorbed complex", "is": "a minimum off the path, the lowest that was found with the gas whole, which may lie at another site", "energy_eV": -0.52, "lengths_Å": {"O111–H112": 0.97, "O111–H100": 1.73, "H112–O56": 2.02}, "bonded_neighbours_Å": {"O56": "Si62 1.65, Si41 1.66", "H100": "O99 0.98", "O111": "H113 0.96, H112 0.97", "H112": "O111 0.97"}, "bader_charges_e": {"O56": -1.67, "H100": 0.66, "O111": -1.19, "H112": 0.61, "sum over the atoms from the gas": 0.02}, "gap_eV": {"r²SCAN+rVV10": 5.73, "HSE06-D3(BJ)": 6.63}, "dipole_e_Å": -0.47}, {"state": "the path's start", "is": "a minimum", "energy_eV": -0.44, "lengths_Å": {"Si101–O111": 4.41, "H112–O99": 1.92, "H100–H102": 1.74, "O111–H112": 0.97, "O99–H100": 0.97, "Si101–H102": 1.5}}, {"state": "the saddle", "is": "a saddle", "energy_eV": 0.69, "lengths_Å": {"Si101–O111": 1.81, "H112–O99": 1.47, "H100–H102": 1.05, "O111–H112": 1.03, "O99–H100": 1.17, "Si101–H102": 1.75}, "angles_deg": {"H112–O111–Si101": 115, "H102–Si101–O111": 78, "O111–H112–O99": 153, "H100–O99–H112": 78, "O99–H100–H102": 160, "Si101–H102–H100": 119}, "imaginary_wavenumber_per_cm": 785, "bonded_neighbours_Å": {"O99": "H100 1.17, Si79 1.60", "H100": "O99 1.17", "Si101": "O92 1.73, O111 1.81, H102 1.75, C107 1.85, C103 1.87", "H102": "Si101 1.75", "O111": "H113 0.99, H112 1.03, Si101 1.81", "H112": "O111 1.03"}, "bader_charges_e": {"O99": -1.49, "H100": 0.5, "Si101": 3.07, "H102": -0.56, "O111": -1.41, "H112": 0.68}, "gap_eV": {"r²SCAN+rVV10": 4.91, "HSE06-D3(BJ)": 5.7}, "dipole_e_Å": -0.38}, {"state": "the path's end", "is": "a minimum", "energy_eV": -1.39, "lengths_Å": {"Si101–O111": 1.66, "H112–O99": 0.98, "H100–H102": 0.74, "O111–H112": 1.68, "O99–H100": 2.67, "Si101–H102": 4.07}, "bonded_neighbours_Å": {"O99": "H112 0.98, Si79 1.60", "H100": "H102 0.74", "Si101": "O92 1.65, O111 1.66, C103 1.84, C107 1.85", "H102": "H100 0.74", "O111": "H113 0.97, Si101 1.66", "H112": "O99 0.98"}, "bader_charges_e": {"O99": -1.51, "H100": 0.02, "Si101": 3.15, "H102": -0.02, "O111": -1.48, "H112": 0.66}, "gap_eV": {"r²SCAN+rVV10": 5.8, "HSE06-D3(BJ)": 6.71}, "dipole_e_Å": -0.29}, {"state": "the surface after the step", "is": "a minimum", "lengths_Å": {"Si101–O111": 1.65, "H112–O99": 0.98, "O111–H112": 1.7}, "bonded_neighbours_Å": {"O99": "H112 0.98, Si79 1.60", "Si101": "O92 1.65, O111 1.65, C103 1.84, C107 1.85", "O111": "H113 0.98, Si101 1.65", "H112": "O99 0.98"}, "bader_charges_e": {"O99": -1.51, "Si101": 3.15, "O111": -1.48, "H112": 0.66}, "gap_eV": {"r²SCAN+rVV10": 5.82, "HSE06-D3(BJ)": 6.73}, "band_edges_from_the_vacuum_eV": {"r²SCAN+rVV10": {"highest_filled": -7.44, "lowest_empty": -1.62}, "HSE06-D3(BJ)": {"highest_filled": -8.14, "lowest_empty": -1.41}}, "dipole_e_Å": -0.26}, {"state": "the leaving gas", "is": "a molecule of H₂", "lengths_Å": {"H100–H102": 0.74}, "stiff_vibrations_per_cm": [4430], "bonded_neighbours_Å": {"H100": "H102 0.74", "H102": "H100 0.74"}, "bader_charges_e": {"H100": 0.0, "H102": 0.0}, "homo_lumo_gap_eV": {"r²SCAN+rVV10": 10.91, "HSE06-D3(BJ)": 11.49}}]}, "structures": {"about": "Positions in Å of the reacting groups and the atoms that hold them, with the vacuum along +z. The slab is periodic in its plane, so two bonded atoms may be printed a cell apart. The minima and saddles are r²SCAN+rVV10's.", "the path's start": "Si79 11.22 6.54 14.88; O92 11.24 0.89 15.79; O99 11.31 5.24 15.87; H100 11.97 4.56 15.70; Si101 12.48 1.68 16.52; H102 12.68 2.97 15.76; C103 14.05 0.71 16.39; C107 12.02 2.04 18.27; O111 9.35 4.52 17.78; H112 10.18 4.62 17.28; H113 9.04 3.62 17.60", "the saddle": "Si79 11.25 6.56 14.96; O92 11.06 0.90 15.88; O99 11.29 5.37 16.03; H100 12.06 4.66 16.54; Si101 11.90 2.23 16.58; H102 12.45 3.82 17.04; C103 13.31 2.31 15.37; C107 12.21 1.58 18.29; O111 10.37 3.18 16.52; H112 10.48 4.17 16.29; H113 9.45 2.83 16.36", "the path's end": "Si79 11.29 6.49 14.93; O92 11.22 0.70 15.77; O99 11.73 5.34 15.94; H100 12.06 5.25 18.60; Si101 11.56 1.86 16.90; H102 12.14 5.08 19.31; C103 13.25 2.52 16.57; C107 11.34 1.09 18.56; O111 10.50 3.11 16.67; H112 11.17 4.56 16.16; H113 9.54 2.93 16.64"}, "run_times": ["search for the lowest product with the learned potential PET-MAD and D3(BJ), 2 runs (112 to 113 atoms): 471 to 870 s each on 16 vCPUs (AMD EPYC).", "first guesses at the step's saddles with the learned potential PET-MAD and D3(BJ), 2 runs (112 to 113 atoms): 346 to 403 s each on 16 vCPUs (Intel Xeon).", "relaxations with a learned potential, and not DFT, 3 runs (110 to 113 atoms): 25 to 59 s each on one shared H100.", "checks of the proposed structures with the learned potential PET-MAD and D3(BJ), 3 runs (112 to 113 atoms): 40 to 182 s each on 8 vCPUs (AMD EPYC, Intel Xeon).", "r²SCAN+rVV10 relaxation in our DFT code, with the learned potential PET-MAD choosing the steps, 16 runs (101 to 113 atoms): 43 to 192 s each on 16 vCPUs (AMD EPYC, Intel Xeon).", "r²SCAN+rVV10 single point in our DFT code, with a search for lower electronic states, 19 runs (101 to 113 atoms): 40 to 283 s each on 16 vCPUs (AMD EPYC, Intel Xeon, Intel Xeon 6975P-C).", "r²SCAN+rVV10 relaxation of a molecule in our DFT code, with the learned potential PET-MAD choosing the steps, 3 runs (2 to 11 atoms): 12 to 44 s each on 8 vCPUs (AMD EPYC, Intel Xeon).", "r²SCAN+rVV10 single point of a molecule in our DFT code, with a search for lower electronic states, 3 runs (2 to 11 atoms): 15 to 53 s each on 8 vCPUs (AMD EPYC, Intel Xeon).", "search for the step's paths with the learned potential PET-MAD and D3(BJ) (113 atoms): 2,808 s on 16 vCPUs (Intel Xeon).", "searches for saddles and their ends with a learned potential, and not DFT, 3 runs (113 atoms): 39 to 66 s each on one shared H100.", "turning groups about their bonds, with no energies: 2 s on 4 vCPUs (Intel Xeon).", "r²SCAN+rVV10 search for saddles and their ends in our DFT code, with the learned potential PET-MAD choosing the steps (113 atoms): 835 s on 16 vCPUs (Intel Xeon).", "rev-vdW-DF2 single point in our DFT code, with a search for lower electronic states, 2 runs (110 to 111 atoms): 37 to 144 s each on 16 vCPUs (AMD EPYC, Intel Xeon).", "RPBE single point in our DFT code, with a search for lower electronic states, 2 runs (110 to 111 atoms): 29 to 155 s each on 16 vCPUs (AMD EPYC, Intel Xeon).", "HSE06-D3(BJ) single point in our DFT code, with a search for lower electronic states, 2 runs (110 to 111 atoms): 13 s each on one H100.", "ωB97M-V single point in our DFT code, with a search for lower electronic states, 2 runs (110 to 111 atoms): 24 to 37 s each on one H100.", "rev-vdW-DF2 single point of a molecule in our DFT code, with a search for lower electronic states, 2 runs (2 to 3 atoms): 11 to 12 s each on 8 vCPUs (AMD EPYC).", "RPBE single point of a molecule in our DFT code, with a search for lower electronic states, 2 runs (2 to 3 atoms): 6 to 7 s each on 8 vCPUs (AMD EPYC).", "HSE06-D3(BJ) single point of a molecule in our DFT code, with a search for lower electronic states, 2 runs (2 to 3 atoms): 11 to 12 s each on 8 vCPUs (AMD EPYC).", "ωB97M-V single point of a molecule in our DFT code, with a search for lower electronic states, 2 runs (2 to 3 atoms): 33 to 34 s each on 8 vCPUs (AMD EPYC).", "rev-vdW-DF2 single points on 4 structures in our DFT code, with a search for lower electronic states (113 atoms): 535 s on 16 vCPUs (Intel Xeon).", "RPBE single points on 4 structures in our DFT code, with a search for lower electronic states (113 atoms): 80 s on 16 vCPUs (AMD EPYC).", "HSE06-D3(BJ) single points on 4 structures in our DFT code, with a search for lower electronic states (113 atoms): 96 s on one H100.", "ωB97M-V single points on 4 structures in our DFT code, with a search for lower electronic states (113 atoms): 95 s on one H100.", "r²SCAN+rVV10 force constants by finite differences in our DFT code, 5 runs (110 to 113 atoms): 656 to 1,823 s each on 16 vCPUs (AMD EPYC, Intel Xeon, Intel Xeon 6975P-C).", "r²SCAN+rVV10 force constants by finite differences in our DFT code, 2 runs (2 to 3 atoms): 26 to 35 s each on 8 vCPUs (AMD EPYC).", "single points of a molecule or a capped cluster in HSE06-D3(BJ), ωB97M-V, r²SCAN+rVV10, in a triple-zeta basis, in our DFT code, 7 runs (2 to 21 atoms): 3 to 10 s each on 8 vCPUs (AMD EPYC, AMD EPYC 9755).", "CCSD(T) of a molecule or a capped cluster in a triple-zeta basis, with MP2 in a quadruple-zeta one, in our DFT code, 5 runs (18 to 21 atoms): 33 to 111 s each on 16 vCPUs (AMD EPYC, Intel Xeon).", "CCSD(T) of a molecule or a capped cluster in a triple-zeta basis, with MP2 in a quadruple-zeta one, in our DFT code, 2 runs (2 to 3 atoms): 3 to 4 s each on 8 vCPUs (AMD EPYC, AMD EPYC 9755)."]}